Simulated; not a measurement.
{"series": "GaN with 8 X on cation sites and 4 Nb on cation sites, in a cell of 48 formula units, stress-free", "what_changes": "the element X", "about": "These values are gathered from the members' own records, and the series may have further members that aren't given here. A pair of members is compared in the methods that have both. The methods disagree on it if two put it in opposite orders, each by more than any stated margin, and it's otherwise too close to tell if one is within that margin. Signs are counted likewise. A percentage is null where the mean size is within the margin. Agreement between methods doesn't show that they're right.", "quantities": [{"quantity": "the rock salt phase's energy over the wurtzite phase's, in meV per formula unit", "methods_and_checks": ["DFT, from structures that the learned potential PET-MAD proposed. Each semilocal functional has its own relaxations, and any other method is a single point on those of r²SCAN+rVV10. Rock salt's cations are always quasi-random. The nearest checks against measurements follow, for r²SCAN+rVV10. The dopant's share past which rock salt is lower than wurtzite, against where it first appears in films: 33% off on 4 values (mark 25%). This missed our marks. It's 49% against 35 to 40% in AlScN, 37% against 58% in ZnMgO, and 19% against 30% in AlCrN."], "members": [{"member": "Mg", "r²SCAN+rVV10": 548.8, "r²SCAN": 602.3, "PBEsol": 516.1, "LDA": 517.8, "HSE06": 607.5}, {"member": "Ca", "note": "Its own record lists a doubt. In r²SCAN, the rock salt phase distorted past our own limit of 0.40 Å rms.", "r²SCAN+rVV10": 467.3, "PBEsol": 438.1, "LDA": 438.7, "HSE06": 523.5}, {"member": "Zn", "r²SCAN+rVV10": 685.5, "r²SCAN": 739.9, "PBEsol": 657.9, "LDA": 670.3, "HSE06": 743.5}], "agreement": {"margin": 2.0, "all methods": {"on_each_member's_sign": {"agree": 3, "disagree": 0}, "on_each_pair's_order": {"agree": 3, "disagree": 0}}, "PBEsol against r²SCAN+rVV10": {"on_each_member's_sign": {"agree": 3, "disagree": 0}, "on_each_pair's_order": {"agree": 3, "disagree": 0}, "mean_difference": -29.8, "mean_absolute_difference_as_percent_of_the_mean_size": 5.3, "mean_absolute_difference_in_changes_between_members_as_percent_of_their_mean_size": 2.3}, "LDA against r²SCAN+rVV10": {"on_each_member's_sign": {"agree": 3, "disagree": 0}, "on_each_pair's_order": {"agree": 3, "disagree": 0}, "mean_difference": -24.9, "mean_absolute_difference_as_percent_of_the_mean_size": 4.4, "mean_absolute_difference_in_changes_between_members_as_percent_of_their_mean_size": 7.2}, "HSE06 against r²SCAN+rVV10": {"on_each_member's_sign": {"agree": 3, "disagree": 0}, "on_each_pair's_order": {"agree": 3, "disagree": 0}, "mean_difference": 57.6, "mean_absolute_difference_as_percent_of_the_mean_size": 10.2, "mean_absolute_difference_in_changes_between_members_as_percent_of_their_mean_size": 1.1}, "r²SCAN against r²SCAN+rVV10": {"on_each_member's_sign": {"agree": 2, "disagree": 0}, "on_each_pair's_order": {"agree": 1, "disagree": 0}, "mean_difference": 53.9, "mean_absolute_difference_as_percent_of_the_mean_size": 8.7, "mean_absolute_difference_in_changes_between_members_as_percent_of_their_mean_size": 0.7}}}, {"quantity": "the wurtzite phase's gap, in eV", "methods_and_checks": ["DFT, from structures that the learned potential PET-MAD proposed. Each semilocal functional has its own relaxations, and any other method is a single point on those of r²SCAN+rVV10. The gap counts a defect's level. The nearest checks against measurements follow. The HSE06 gap, against AlScN, AlBN, AlYN and ZnMgO films: 12% off on 13 values (mark 10%); the changes are 39% off; 7 of 8 go the right way. This missed our marks."], "members": [{"member": "Mg", "r²SCAN+rVV10": 1.9, "r²SCAN": 1.92, "PBEsol": 1.59, "LDA": 1.53, "HSE06": 2.72}, {"member": "Ca", "r²SCAN+rVV10": 1.63, "r²SCAN": 1.65, "PBEsol": 1.29, "LDA": 1.34, "HSE06": 2.47}, {"member": "Zn", "r²SCAN+rVV10": 1.44, "r²SCAN": 1.47, "PBEsol": 1.17, "LDA": 1.1, "HSE06": 2.29}], "agreement": {"margin": 0.03, "all methods": {"on_each_member's_sign": {"agree": 3, "disagree": 0}, "on_each_pair's_order": {"agree": 3, "disagree": 0}}, "r²SCAN against r²SCAN+rVV10": {"on_each_member's_sign": {"agree": 3, "disagree": 0}, "on_each_pair's_order": {"agree": 3, "disagree": 0}, "mean_difference": 0.0233, "mean_absolute_difference_as_percent_of_the_mean_size": 1.4, "mean_absolute_difference_in_changes_between_members_as_percent_of_their_mean_size": 2.2}, "PBEsol against r²SCAN+rVV10": {"on_each_member's_sign": {"agree": 3, "disagree": 0}, "on_each_pair's_order": {"agree": 3, "disagree": 0}, "mean_difference": -0.307, "mean_absolute_difference_as_percent_of_the_mean_size": 18.5, "mean_absolute_difference_in_changes_between_members_as_percent_of_their_mean_size": 15.2}, "LDA against r²SCAN+rVV10": {"on_each_member's_sign": {"agree": 3, "disagree": 0}, "on_each_pair's_order": {"agree": 3, "disagree": 0}, "mean_difference": -0.333, "mean_absolute_difference_as_percent_of_the_mean_size": 20.1, "mean_absolute_difference_in_changes_between_members_as_percent_of_their_mean_size": 17.4}, "HSE06 against r²SCAN+rVV10": {"on_each_member's_sign": {"agree": 3, "disagree": 0}, "on_each_pair's_order": {"agree": 3, "disagree": 0}, "mean_difference": 0.837, "mean_absolute_difference_as_percent_of_the_mean_size": 50.5, "mean_absolute_difference_in_changes_between_members_as_percent_of_their_mean_size": 6.5}}}, {"quantity": "the barrier to uniform reversal by the layered hexagonal structure, in meV per formula unit", "methods_and_checks": ["DFT, from structures that the learned potential PET-MAD proposed. Each semilocal functional has its own relaxations, and any other method is a single point on those of r²SCAN+rVV10. A barrier is its top over the starting state, so it leaves out the larger climb from any lower structure on the way. Barriers have no measured values. The nearest checks against measurements follow, for r²SCAN+rVV10. The steepest slope of a uniform reversal's energy against its polarisation, in stress-free cells, against alloy films' coercive fields: 4.0 times as large on 9 values (mark 50%). This missed our marks. In clamped AlScN it's 6 times. Films switch by nuclei and moving walls. That slope's relative changes, against those of coercive fields: the changes are 39% off; 12 of 14 go the right way. This met our marks."], "members": [{"member": "Mg", "r²SCAN+rVV10": 315.8, "r²SCAN": 326.2, "PBEsol": 296.7, "LDA": 302.4, "HSE06": 324.2}, {"member": "Ca", "r²SCAN+rVV10": 320.8, "r²SCAN": 331.1, "PBEsol": 294.3, "LDA": 297.3, "HSE06": 333.6}, {"member": "Zn", "r²SCAN+rVV10": 367.1, "r²SCAN": 374.9, "PBEsol": 346.5, "LDA": 357.6, "HSE06": 371.0}], "agreement": {"margin": 2.0, "all methods": {"on_each_member's_sign": {"agree": 3, "disagree": 0}, "on_each_pair's_order": {"agree": 2, "disagree": 1}}, "r²SCAN against r²SCAN+rVV10": {"on_each_member's_sign": {"agree": 3, "disagree": 0}, "on_each_pair's_order": {"agree": 3, "disagree": 0}, "mean_difference": 9.5, "mean_absolute_difference_as_percent_of_the_mean_size": 2.8, "mean_absolute_difference_in_changes_between_members_as_percent_of_their_mean_size": 5.1}, "PBEsol against r²SCAN+rVV10": {"on_each_member's_sign": {"agree": 3, "disagree": 0}, "on_each_pair's_order": {"agree": 2, "disagree": 1}, "mean_difference": -22.1, "mean_absolute_difference_as_percent_of_the_mean_size": 6.6, "mean_absolute_difference_in_changes_between_members_as_percent_of_their_mean_size": 14.4}, "LDA against r²SCAN+rVV10": {"on_each_member's_sign": {"agree": 3, "disagree": 0}, "on_each_pair's_order": {"agree": 2, "disagree": 1}, "mean_difference": -15.5, "mean_absolute_difference_as_percent_of_the_mean_size": 4.6, "mean_absolute_difference_in_changes_between_members_as_percent_of_their_mean_size": 27.3}, "HSE06 against r²SCAN+rVV10": {"on_each_member's_sign": {"agree": 3, "disagree": 0}, "on_each_pair's_order": {"agree": 3, "disagree": 0}, "mean_difference": 8.37, "mean_absolute_difference_as_percent_of_the_mean_size": 2.5, "mean_absolute_difference_in_changes_between_members_as_percent_of_their_mean_size": 17.3}}}, {"quantity": "the barrier on the lowest free path found, in meV per formula unit", "methods_and_checks": ["DFT, from structures that the learned potential PET-MAD proposed. Each semilocal functional has its own relaxations, and any other method is a single point on those of r²SCAN+rVV10. A barrier is its top over the starting state, so it leaves out the larger climb from any lower structure on the way. On a free path the rows of atoms needn't reverse in step, so its barrier depends on the cell's size. The main method is r²SCAN+rVV10. The other methods have only the saddle that is highest in the main one. Barriers have no measured values. The nearest checks against measurements follow, for r²SCAN+rVV10. The steepest slope of a uniform reversal's energy against its polarisation, in stress-free cells, against alloy films' coercive fields: 4.0 times as large on 9 values (mark 50%). This missed our marks. In clamped AlScN it's 6 times. Films switch by nuclei and moving walls. That slope's relative changes, against those of coercive fields: the changes are 39% off; 12 of 14 go the right way. This met our marks."], "members": [{"member": "Mg", "r²SCAN+rVV10": 100.5, "r²SCAN": 95.6, "PBEsol": 94.5, "LDA": 100.1, "HSE06": 92.6}, {"member": "Ca", "r²SCAN+rVV10": 85.1, "r²SCAN": 80.7, "PBEsol": 79.2, "LDA": 84.7, "HSE06": 79.5}, {"member": "Zn", "r²SCAN+rVV10": 108.0, "r²SCAN": 103.4, "PBEsol": 100.8, "LDA": 105.7, "HSE06": 102.2}], "agreement": {"margin": 2.0, "all methods": {"on_each_member's_sign": {"agree": 3, "disagree": 0}, "on_each_pair's_order": {"agree": 3, "disagree": 0}}, "r²SCAN against r²SCAN+rVV10": {"on_each_member's_sign": {"agree": 3, "disagree": 0}, "on_each_pair's_order": {"agree": 3, "disagree": 0}, "mean_difference": -4.63, "mean_absolute_difference_as_percent_of_the_mean_size": 4.7, "mean_absolute_difference_in_changes_between_members_as_percent_of_their_mean_size": 2.2}, "PBEsol against r²SCAN+rVV10": {"on_each_member's_sign": {"agree": 3, "disagree": 0}, "on_each_pair's_order": {"agree": 3, "disagree": 0}, "mean_difference": -6.37, "mean_absolute_difference_as_percent_of_the_mean_size": 6.5, "mean_absolute_difference_in_changes_between_members_as_percent_of_their_mean_size": 5.7}, "LDA against r²SCAN+rVV10": {"on_each_member's_sign": {"agree": 3, "disagree": 0}, "on_each_pair's_order": {"agree": 3, "disagree": 0}, "mean_difference": -1.03, "mean_absolute_difference_as_percent_of_the_mean_size": 1.1, "mean_absolute_difference_in_changes_between_members_as_percent_of_their_mean_size": 8.3}, "HSE06 against r²SCAN+rVV10": {"on_each_member's_sign": {"agree": 3, "disagree": 0}, "on_each_pair's_order": {"agree": 3, "disagree": 0}, "mean_difference": -6.43, "mean_absolute_difference_as_percent_of_the_mean_size": 6.6, "mean_absolute_difference_in_changes_between_members_as_percent_of_their_mean_size": 10.0}}}, {"quantity": "the polarisation that reverses by the layered hexagonal structure, in μC/cm²", "methods_and_checks": ["DFT, from structures that the learned potential PET-MAD proposed. Each semilocal functional has its own relaxations, and any other method is a single point on those of r²SCAN+rVV10. The nearest checks against measurements follow, for r²SCAN+rVV10. The polarisation, against the remanent one of AlScN, AlBN, AlYN, AlGdN, GaScN and ZnMgO films: 7% off on 15 values (mark 10%); the changes are 37% off; 6 of 6 go the right way. This met our marks."], "members": [{"member": "Mg", "r²SCAN+rVV10": 128.9, "r²SCAN": 128.5, "PBEsol": 128.6, "LDA": 131.0}, {"member": "Ca", "r²SCAN+rVV10": 122.9, "r²SCAN": 122.4, "PBEsol": 122.7, "LDA": 124.9}, {"member": "Zn", "r²SCAN+rVV10": 131.4, "r²SCAN": 130.8, "PBEsol": 131.3, "LDA": 133.9}], "agreement": {"margin": 0.3, "all methods": {"on_each_member's_sign": {"agree": 3, "disagree": 0}, "on_each_pair's_order": {"agree": 3, "disagree": 0}}, "r²SCAN against r²SCAN+rVV10": {"on_each_member's_sign": {"agree": 3, "disagree": 0}, "on_each_pair's_order": {"agree": 3, "disagree": 0}, "mean_difference": -0.5, "mean_absolute_difference_as_percent_of_the_mean_size": 0.4, "mean_absolute_difference_in_changes_between_members_as_percent_of_their_mean_size": 2.4}, "PBEsol against r²SCAN+rVV10": {"on_each_member's_sign": {"agree": 3, "disagree": 0}, "on_each_pair's_order": {"agree": 3, "disagree": 0}, "mean_difference": -0.2, "mean_absolute_difference_as_percent_of_the_mean_size": 0.2, "mean_absolute_difference_in_changes_between_members_as_percent_of_their_mean_size": 2.4}, "LDA against r²SCAN+rVV10": {"on_each_member's_sign": {"agree": 3, "disagree": 0}, "on_each_pair's_order": {"agree": 3, "disagree": 0}, "mean_difference": 2.2, "mean_absolute_difference_as_percent_of_the_mean_size": 1.7, "mean_absolute_difference_in_changes_between_members_as_percent_of_their_mean_size": 5.9}}}]}